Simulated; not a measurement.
{"film": "amorphous In–Ga–Zn oxide (In:Ga:Zn = 10:1:1)", "defect": "an oxygen vacancy", "method": "Plane-wave PAW DFT in VASP 6.6.1, with the potentials In_d, Ga_d_GW, Zn, O and H, at 450 eV, in a periodic amorphous cell of about 72 metal atoms, made self-consistent at the one k-point (¼, ¼, ¼). Each run begins with a rough one in PBEsol, which in a charged cell gives a BRMIX warning, as it starts from neutral atoms. Every run is a single point at a structure that r²SCAN relaxed in our DFT code, in a cell that a learned potential had quenched. A defect's structure is a minimum from a search about one site. It needn't be the lowest there, nor its charge the stable one. The cell has one defect for about 100 O, and a uniform background cancels any charge. Its O are matched to the perfect film's by the least movement, which also names any vacant site, and a distance from the defect is from the nearest of that site and its H. r²SCAN and LAK are meta-GGAs, and HSE06 is a screened hybrid. A quadrupole coupling, as NMR sees it, is C_Q = eQV_zz/h, where V_zz is the largest principal value in size of the electric field gradient at the nucleus, with the atoms at rest and no spin. η is that tensor's asymmetry, from 0 to 1, and near 1 the sign of C_Q means little. Q is 2.85783 for ²H, −25.58 for ¹⁷O, 772 for ¹¹⁵In, 107 for ⁷¹Ga and 122 for ⁶⁷Zn, in mb (Pyykkö, Mol. Phys. 116, 1328, 2018), the last good to 8%. The cores are frozen, so their polarisation is left out. The atoms described are any H, any hydroxyl's O, the nearest metal to any H on metal and, where electrons are trapped, the nearby metal or pair of metals whose spheres gain most s electrons in r²SCAN. Beside an H, those must also match the metals that hold the electrons in our DFT code. If that leaves no O or no metal, the most changed one is added, which is that within 4 Å whose 1s level the defect moves most, up or down. In, Ga and Zn count as bonded to O within 2.65, 2.35 and 2.5 Å, and to H within 2.45, 2.2 and 2.25, and H to O within 1.3.", "film's_making": "The film is modelled by 7 cubic, periodic and stoichiometric cells of 177 atoms, with no surface and no hydrogen of their own. A learned potential cooled each from a melt, at 30 K/ps from 1,900 to 700 K, at no pressure. Most compositions were cooled more slowly, but those like this one then tend to crystallise. 1 more of this film's cells was dropped for beginning to crystallise. r²SCAN relaxed the cells to zero pressure, though a cube keeps a shear stress of about 1 GPa, and aged them: it put a vacancy (neutral, and +2) or a proton at each O, or a hydride beside each metal atom, relaxed, undid that and relaxed again, and kept any form that was over 0.04 eV lower with no O–O or metal–metal bond. A wider search can still find lower ones. A sputtered or ALD film isn't made so, and its structure may differ.", "known_errors": "Against PySCF's r²SCAN with all electrons in 11 small molecules, the gradients at In, Ga and Zn were on average 10 to 12% too small with the usual potentials, and 2 to 4% with semicore ones, which free the next s and p shells. With either they were about 4% too small at O, and 3% too large at H. In four cells of amorphous InGaZnO₄, semicore potentials raised In's by 10%, Ga's by 9% and Zn's by 4%. No value here is corrected for that. In five defects' cells with the usual potentials, a cutoff of 600 eV or four k-points moved an element's in r²SCAN by under 1% on average. No larger cell was tried, and no second code has repeated a film.", "lab_check": "Against seven measured couplings of Zn, Ga and O in crystalline oxides and hydroxides, r²SCAN's median miss was 20%, which misses our bar of 15%, LAK's 20% and HSE06's 18%. r²SCAN's were 20 to 26% too small at three Ga, 43% at the one Zn, and up to 17% too large at three O. With semicore potentials, which we tried afterwards, its median miss was 18%. We found none at In or H, or in a film.", "series": "Quadrupole couplings: oxygen vacancies in amorphous In–Ga–Zn oxide (In:Ga:Zn = 10:1:1)", "cell": {"name": "cell 7, site 121", "atoms_with_no_defect": "In60 Ga6 Zn6 O105", "side_Å": 13.43, "film's_density_g/cm³": 6.57}, "charge": "0", "metals_about_the_vacant_site_in_the_perfect_film": "In4", "atoms_within_4_Å_of_the_defect_or_described_below,_by_their_numbers_in_this_cell,_xyz_in_Å": "the vacant site: 0.00 0.00 0.00; In 41: -0.18 -0.80 1.30; In 49: 1.85 0.01 -0.53; In 48: -0.45 -1.54 -1.78; In 24: -1.88 1.68 -0.49; O 84: -2.18 -0.03 1.40; O 82: -1.93 0.04 -1.76; O 130: -1.07 -2.47 0.00; O 113: -0.13 2.30 -1.42; O 83: 1.07 -0.19 -2.58; O 124: 0.08 0.69 2.73; O 102: 0.66 -2.42 2.37; O 157: 2.87 1.78 -0.84; O 146: 3.11 -1.66 -0.55; O 78: -1.97 2.72 1.29; In 54: 0.21 1.58 -3.38; In 5: -1.82 1.45 2.98; O 125: 1.07 -3.10 -2.04", "about_this_form": ["The film doesn't go back once this defect is undone, so its changes include a lasting rearrangement."], "nuclei": [{"nucleus": "¹⁷O of atom 130", "is": "the most changed O within 4 Å", "neighbours_(and_how_many_O_each_metal_has)": "In at 2.11 Å (5 O), In at 2.20 Å (5 O), In at 2.21 Å (5 O), In at 2.30 Å (4 O)", "from_the_defect_Å": 2.7, "in_the_perfect_film": "In at 2.12 Å (6 O), In at 2.18 Å (6 O), In at 2.20 Å (6 O), In at 2.30 Å (6 O)", "moved_from_there_Å": 0.42, "in_the_perfect_film_in_r²SCAN": {"C_Q_MHz": 1.41, "η": 0.85}, "C_Q_MHz": {"r²SCAN": 3.29, "LAK": 3.03, "HSE06": 3.49}, "η": {"r²SCAN": 0.57, "LAK": 0.62, "HSE06": 0.56}}, {"nucleus": "¹¹⁵In of atom 49", "is": "a metal with a share of the trapped electrons", "neighbours": "O at 2.07, 2.09 and 2.20 Å; nearest metal In at 2.86 Å", "from_the_defect_Å": 1.93, "in_the_perfect_film": "O at 2.04, 2.05, 2.07, 2.28 and 2.55 Å; nearest metal In at 3.14 Å", "moved_from_there_Å": 0.22, "s_electrons_gained_in_r²SCAN": 0.14, "in_the_perfect_film_in_r²SCAN": {"C_Q_MHz": 304, "η": 0.51}, "C_Q_MHz": {"r²SCAN": 237, "LAK": 245, "HSE06": 257}, "η": {"r²SCAN": 0.81, "LAK": 0.87, "HSE06": 0.81}}, {"nucleus": "¹¹⁵In of atom 41", "is": "a metal with a share of the trapped electrons", "neighbours": "O at 2.08, 2.11, 2.14 and 2.30 Å; nearest metal In at 2.86 Å", "from_the_defect_Å": 1.54, "in_the_perfect_film": "O at 2.08, 2.12, 2.13, 2.18, 2.30 and 2.44 Å; nearest metal Zn at 3.00 Å", "moved_from_there_Å": 0.78, "s_electrons_gained_in_r²SCAN": 0.09, "in_the_perfect_film_in_r²SCAN": {"C_Q_MHz": -235, "η": 0.44}, "C_Q_MHz": {"r²SCAN": -103, "LAK": -101, "HSE06": -109}, "η": {"r²SCAN": 0.4, "LAK": 0.43, "HSE06": 0.4}}], "other_atoms_within_4_Å": {"columns": "the atom (and its neighbours), its distance from the defect in Å, C_Q in MHz in the perfect film in r²SCAN, the same here in r²SCAN, LAK and HSE06, and η here in r²SCAN", "rows": ["In 48 (5 O, was 6 O) 2.40 139 147 144 154 0.81", "In 24 (5 O, was 6 O) 2.57 -298 -300 -297 -318 0.63", "O 84 (In3Zn) 2.59 2.03 -2.73 -2.58 -2.76 0.82", "O 82 (In3) 2.61 3.22 4.35 3.94 4.66 0.64", "O 113 (In3) 2.71 4.41 4.39 3.94 4.74 0.54", "O 83 (In3Zn) 2.80 2.41 2.24 2.15 2.30 0.90", "O 124 (In3) 2.82 5.20 4.17 3.70 4.55 0.47", "O 102 (In2Ga) 3.45 5.01 3.92 3.60 4.16 0.90", "O 157 (In3) 3.49 5.58 5.27 4.79 5.63 0.44", "O 146 (In3) 3.57 5.72 4.95 4.45 5.27 0.34", "O 78 (In4) 3.60 2.20 2.13 1.99 2.23 0.62", "In 54 (5 O) 3.74 168 163 161 172 0.80", "In 5 (5 O) 3.78 -184 153 150 162 0.72", "O 125 (In2Ga, was In3Ga) 3.86 3.40 5.25 4.83 5.52 0.28"]}, "run_times": ["r²SCAN ground state, with core levels and field gradients, in VASP, 2 runs (176 to 177 atoms): 569 to 959 s each on 16 vCPUs (AMD EPYC, Intel Xeon).", "LAK ground state, with core levels and field gradients, in VASP (176 atoms): 810 s on 16 vCPUs (AMD EPYC).", "HSE06 ground state, with core levels and field gradients, in VASP (176 atoms): 3,731 s on 16 vCPUs (Intel Xeon)."]}